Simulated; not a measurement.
{"material": "amorphous SiO₂/largely crystalline HfO₂ with an oxide layer of 50% In and 50% Nb", "family": "dipole layers between amorphous silica and largely crystalline hafnia", "design": {"dopant": "Nb", "codopant": "In", "share": 50}, "added_cations_1e14_per_cm2": {"In": 3.63, "Nb": 3.63}, "method": "Learned potentials made this structure. NEP89 quenched the two films, and PET-MAD relaxed them, and then, with every mass set to 25 u, melted the middle of the stack at 5000 K, held it at 3200 K for 4.5 ps, cooled it to 1400 K in 9 ps and then to 100 K, and relaxed it. r²SCAN at 500 eV (PAW, Γ point, dipole correction) then relaxed it for up to 12 steps, towards 0.12 eV/Å. Atoms tagged 0 stayed where the potentials put them, and those tagged 2 moved as one body. The undoped stacks' and crystalline oxides' values were calculated beforehand in the DFT code, with the same PAW files. A threshold shift is the vacuum step of a blank, which is the same stack with a layer of HfO₂, less this stack's.", "check_against_measurements": "This method missed its check: for six elements, differences between mean shifts were 0.32 V off, where 0.25 was allowed and predicting no change gives 0.44. That supports a large change's direction, and not its size. The other quantities are unchecked. No measured shift was compared for In. No measured shift was compared for Nb.", "limits": "There is no silicon channel, gate metal or fixed charge, and the layer was put at the interface by hand. The potentials have no explicit long-range electrostatics. PET-MAD's energies favour large dipoles more than r²SCAN's do, so it probably exaggerates differences between layers. The slab's free faces can set its gap. The melt's height is fixed by an assumed volume for each oxide, which the added thickness mostly repeats.", "note": "This is one small glass. Its step scatters from glass to glass by 0.6 to 1.2 V, depending on the layer, so only the mean of many is a prediction. A state's shares are as the DFT code divides it among the atoms, and another division would give other shares.", "zero_of_the_shifts": "The blank only adds HfO₂ to HfO₂, which should shift nothing, yet its vacuum step lies 0.26 ± 0.05 V from that of the stack with no layer, for an unknown cause. So the zero of these shifts is unsure by about that much, and those from the blank were mostly more negative than the measured ones. This layer's mean shift is negative from the blank and positive from the stack with no layer, so the calculation doesn't show which way it moves a threshold.", "threshold_shift_of_all_cells_V": {"mean": -0.036, "standard_error": 0.068, "cells": 126, "mean_from_the_stack_with_no_layer": 0.229}, "r2SCAN": {"vacuum_step_hafnia_less_silica_eV": -0.757, "slab_gap_eV": 3.184, "highest_filled_state_shares": {"Si": 0.0, "O": 0.95, "Hf": 0.05, "Nb": 0.0, "In": 0.0}, "lowest_empty_state_shares": {"Si": 0.02, "O": 0.5, "Hf": 0.03, "Nb": 0.15, "In": 0.3}, "threshold_shift_V": -1.109, "largest_force_left_eV_per_angstrom": 0.49, "dopants": {"In": {"effective_coordination_number": 4.52, "oxygen_bond_angstrom": 2.112, "share_of_its_oxygens_on_Si": 0.43, "share_of_its_oxygens_on_Hf": 0.29}, "Nb": {"effective_coordination_number": 4.23, "oxygen_bond_angstrom": 1.908, "share_of_its_oxygens_on_Si": 0.33, "share_of_its_oxygens_on_Hf": 0.33}}, "Si_O_Si_bridges": 43, "oxygens_on_one_Si": 10, "O_O_bonds": 0}, "structure_from_the_learned_potentials": {"cell_angstrom": [10.5, 10.5, 30.0], "elements": "Si O O O O Si O Si O O O O O O O O Si O O O O Si Si O Si Si Si Si O O O O O O O O O Si O O O Si Si O O O Si O Si Si Si Si O O Si O O O O O O O Si Si O O Si Si O Si O O O O O O O Hf O O O O O O Hf Hf Hf Hf Hf Hf Hf O O Hf Hf Hf Hf Hf Hf Hf Hf Hf Hf O O O O O Hf O O O Hf O O Hf O O O O O O O O O O O O O Hf O O Hf O O O O O Hf O O O O O O O O Nb O O O O O O O In Nb In O O O In In O O Nb Nb O", "tags": "000001100110010111111111100010001000000110111110011101001001010011111110221112121112121112222121111112212212211121221112221222122211222211122112111111111111111111111111", "positions_angstrom": [[9.438, 1.567, 7.616], [3.667, 6.087, 7.776], [10.252, 8.343, 5.996], [7.912, 2.169, 7.769], [0.241, 3.894, 8.897], [0.134, 8.82, 11.891], [6.777, 4.345, 15.502], [0.986, 3.529, 7.524], [6.335, 0.138, 7.53], [1.171, 5.635, 10.645], [5.974, 1.21, 12.071], [3.45, 8.221, 9.299], [4.907, 9.695, 5.639], [1.152, 1.957, 11.202], [9.073, 8.654, 8.495], [3.29, 5.676, 12.063], [1.81, 6.412, 11.943], [5.079, 4.246, 13.467], [0.96, 6.088, 13.295], [5.607, 7.148, 14.39], [10.321, 10.174, 11.049], [6.168, 7.144, 10.923], [5.546, 3.508, 14.846], [1.574, 8.018, 11.678], [10.347, 5.085, 9.917], [6.342, 1.71, 7.886], [2.511, 9.424, 8.709], [1.383, 8.343, 6.199], [10.454, 9.251, 13.418], [2.467, 2.821, 7.646], [5.47, 8.047, 7.579], [5.261, 2.635, 7.07], [7.198, 3.322, 11.326], [9.355, 0.16, 6.835], [1.267, 4.969, 6.85], [10.402, 2.577, 6.76], [9.43, 6.233, 9.236], [3.481, 10.419, 6.05], [10.253, 1.352, 9.01], [1.95, 10.453, 9.77], [5.248, 6.446, 9.79], [2.72, 5.62, 6.529], [6.345, 0.723, 13.593], [9.428, 4.523, 11.182], [5.958, 1.863, 9.472], [5.352, 8.056, 11.954], [3.888, 4.172, 12.358], [7.583, 8.795, 6.25], [6.082, 9.27, 6.715], [5.892, 2.415, 10.979], [4.973, 8.352, 13.55], [8.843, 7.678, 9.748], [2.229, 6.995, 5.765], [0.401, 2.419, 13.65], [9.071, 9.065, 6.906], [2.196, 9.582, 5.48], [1.873, 2.323, 16.9], [1.453, 8.596, 7.805], [3.56, 4.339, 5.862], [7.279, 7.936, 10.059], [3.37, 10.364, 7.691], [9.541, 7.823, 11.21], [4.518, 7.212, 8.588], [3.714, 2.834, 6.549], [2.245, 0.546, 13.301], [6.991, 5.942, 11.63], [1.698, 1.921, 12.745], [7.899, 4.649, 11.845], [2.67, 3.234, 12.885], [0.638, 0.772, 10.224], [4.577, 3.381, 11.108], [3.457, 1.497, 5.62], [0.204, 9.758, 22.493], [3.708, 1.984, 22.701], [9.001, 5.923, 20.729], [8.667, 10.299, 16.706], [6.729, 0.493, 18.591], [7.207, 0.512, 24.082], [5.5, 3.317, 20.803], [7.202, 9.758, 22.495], [3.635, 8.573, 18.913], [5.314, 6.247, 17.214], [2.116, 3.31, 20.763], [5.454, 6.919, 24.513], [7.372, 4.525, 20.357], [3.706, 0.511, 24.081], [8.633, 1.182, 18.198], [7.068, 9.817, 20.343], [1.85, 7.365, 19.304], [1.955, 8.35, 22.978], [8.956, 3.103, 22.997], [8.953, 4.477, 24.467], [1.956, 1.662, 24.517], [8.984, 7.245, 19.248], [5.455, 8.349, 22.977], [0.082, 10.047, 20.329], [1.78, 2.058, 19.02], [5.435, 1.962, 19.239], [5.325, 7.315, 19.068], [3.694, 4.728, 20.44], [3.623, 10.032, 20.364], [7.204, 5.769, 24.092], [3.704, 5.769, 24.092], [5.378, 8.561, 20.81], [8.954, 6.918, 24.513], [5.454, 9.723, 24.444], [3.367, 8.449, 13.838], [1.953, 4.477, 24.466], [5.456, 3.101, 22.998], [3.681, 1.053, 18.902], [0.217, 6.159, 18.717], [0.147, 8.593, 18.952], [0.204, 5.768, 24.091], [5.554, 5.812, 20.365], [3.703, 4.509, 22.512], [0.206, 0.512, 24.081], [8.748, 0.515, 20.166], [9.223, 2.536, 16.711], [7.7, 5.655, 18.657], [0.204, 4.51, 22.511], [5.455, 4.477, 24.466], [7.205, 4.511, 22.511], [1.93, 8.618, 20.865], [0.205, 1.987, 22.702], [8.958, 9.722, 24.446], [1.954, 6.918, 24.511], [5.419, 0.599, 20.726], [3.705, 7.232, 22.696], [0.204, 7.232, 22.694], [8.955, 8.348, 22.978], [3.978, 3.655, 18.643], [8.977, 3.404, 20.88], [1.957, 3.101, 22.998], [8.956, 1.661, 24.519], [7.205, 7.232, 22.695], [7.207, 1.987, 22.703], [0.334, 0.518, 15.322], [7.271, 3.021, 18.654], [0.193, 4.687, 20.365], [5.458, 1.661, 24.52], [1.956, 9.724, 24.446], [1.898, 5.89, 20.716], [8.893, 8.596, 20.846], [3.7, 9.757, 22.493], [7.943, 0.454, 13.918], [4.323, 3.684, 15.891], [0.363, 4.265, 15.4], [0.441, 2.361, 15.832], [3.482, 6.102, 18.908], [2.946, 10.175, 16.023], [5.58, 9.842, 13.875], [8.295, 8.244, 14.721], [8.344, 4.803, 13.405], [0.772, 8.355, 15.689], [0.405, 3.506, 18.837], [7.399, 6.341, 14.77], [2.021, 9.567, 14.733], [10.385, 4.388, 13.35], [8.928, 6.04, 16.195], [5.904, 1.953, 14.581], [7.152, 8.272, 18.921], [0.481, 6.356, 15.917], [8.146, 4.336, 17.112], [0.155, 0.85, 18.63], [2.418, 5.884, 16.536], [3.908, 5.061, 17.157], [9.126, 9.813, 14.935], [1.831, 0.601, 20.527]]}, "structure_after_r2SCAN": {"cell_angstrom": [10.5, 10.5, 30.0], "elements": "Si O O O O Si O Si O O O O O O O O Si O O O O Si Si O Si Si Si Si O O O O O O O O O Si O O O Si Si O O O Si O Si Si Si Si O O Si O O O O O O O Si Si O O Si Si O Si O O O O O O O Hf O O O O O O Hf Hf Hf Hf Hf Hf Hf O O Hf Hf Hf Hf Hf Hf Hf Hf Hf Hf O O O O O Hf O O O Hf O O Hf O O O O O O O O O O O O O Hf O O Hf O O O O O Hf O O O O O O O O Nb O O O O O O O In Nb In O O O In In O O Nb Nb O", "tags": "000001100110010111111111100010001000000110111110011101001001010011111110221112121112121112222121111112212212211121221112221222122211222211122112111111111111111111111111", "positions_angstrom": [[9.438, 1.567, 7.616], [3.667, 6.087, 7.776], [10.252, 8.343, 5.996], [7.912, 2.169, 7.769], [0.241, 3.894, 8.897], [0.179, 8.74, 11.842], [6.632, 4.161, 15.497], [0.986, 3.529, 7.524], [6.335, 0.138, 7.53], [1.208, 5.614, 10.554], [6.056, 1.056, 12.014], [3.45, 8.221, 9.299], [4.907, 9.695, 5.639], [1.087, 1.884, 11.259], [9.073, 8.654, 8.495], [3.329, 5.572, 11.968], [1.859, 6.338, 11.866], [5.065, 4.152, 13.433], [1.035, 5.996, 13.208], [5.545, 7.101, 14.527], [10.329, 10.085, 10.994], [6.175, 7.085, 10.943], [5.451, 3.304, 14.765], [1.625, 7.956, 11.622], [10.339, 5.079, 9.917], [6.342, 1.71, 7.886], [2.511, 9.424, 8.709], [1.383, 8.343, 6.199], [10.494, 9.144, 13.371], [2.467, 2.821, 7.646], [5.47, 8.047, 7.579], [5.261, 2.635, 7.07], [7.248, 3.229, 11.377], [9.355, 0.16, 6.835], [1.267, 4.969, 6.85], [10.402, 2.577, 6.76], [9.43, 6.233, 9.236], [3.481, 10.419, 6.05], [10.253, 1.352, 9.01], [1.959, 10.468, 9.76], [5.27, 6.445, 9.766], [2.72, 5.62, 6.529], [6.381, 0.536, 13.539], [9.441, 4.526, 11.208], [5.998, 1.823, 9.469], [5.328, 7.904, 12.025], [3.892, 4.069, 12.304], [7.583, 8.795, 6.25], [6.082, 9.27, 6.715], [5.954, 2.316, 10.993], [4.919, 8.241, 13.602], [8.83, 7.667, 9.747], [2.229, 6.995, 5.765], [0.412, 2.416, 13.698], [9.071, 9.065, 6.906], [2.196, 9.582, 5.48], [1.556, 2.214, 16.973], [1.453, 8.596, 7.805], [3.56, 4.339, 5.862], [7.281, 7.942, 10.125], [3.37, 10.364, 7.691], [9.565, 7.76, 11.193], [4.518, 7.212, 8.588], [3.714, 2.834, 6.549], [2.181, 0.452, 13.356], [6.98, 5.843, 11.577], [1.676, 1.842, 12.787], [7.907, 4.592, 11.88], [2.687, 3.13, 12.852], [0.621, 0.737, 10.223], [4.618, 3.255, 11.099], [3.457, 1.497, 5.62], [-0.108, 8.894, 22.395], [3.397, 1.12, 22.603], [8.668, 5.052, 20.526], [8.574, 9.97, 16.649], [6.696, -0.05, 18.578], [6.895, -0.352, 23.984], [5.172, 2.458, 20.715], [6.891, 8.894, 22.397], [3.384, 7.736, 18.852], [4.905, 5.623, 17.094], [1.793, 2.445, 20.561], [5.143, 6.055, 24.415], [6.993, 3.767, 20.325], [3.395, -0.354, 23.983], [8.631, 0.757, 18.322], [6.875, 9.11, 20.225], [1.597, 6.415, 19.206], [1.644, 7.485, 22.88], [8.644, 2.238, 22.899], [8.642, 3.612, 24.369], [1.645, 0.798, 24.419], [8.639, 6.437, 19.062], [5.144, 7.485, 22.879], [-0.121, 9.094, 20.18], [1.496, 1.166, 18.934], [5.185, 1.201, 19.094], [5.162, 6.47, 19.096], [3.427, 3.859, 20.365], [3.381, 9.188, 20.252], [6.893, 4.904, 23.994], [3.393, 4.905, 23.994], [5.153, 7.766, 20.728], [8.643, 6.054, 24.415], [5.142, 8.859, 24.346], [3.3, 8.321, 13.859], [1.642, 3.612, 24.368], [5.145, 2.236, 22.9], [3.409, 0.282, 18.799], [-0.106, 5.158, 18.652], [-0.109, 7.632, 18.72], [-0.107, 4.904, 23.993], [5.218, 5.012, 20.51], [3.392, 3.644, 22.414], [-0.106, -0.352, 23.983], [8.645, -0.276, 20.143], [8.959, 2.166, 16.629], [6.988, 5.105, 18.687], [-0.107, 3.646, 22.413], [5.143, 3.613, 24.368], [6.894, 3.646, 22.413], [1.595, 7.727, 20.738], [-0.106, 1.123, 22.604], [8.646, 8.857, 24.348], [1.642, 6.054, 24.413], [5.156, -0.225, 20.546], [3.394, 6.368, 22.598], [-0.107, 6.368, 22.596], [8.644, 7.483, 22.88], [3.859, 2.95, 18.484], [8.576, 2.568, 20.85], [1.646, 2.237, 22.9], [8.645, 0.797, 24.421], [6.893, 6.367, 22.597], [6.896, 1.122, 22.605], [0.187, 0.399, 15.286], [7.027, 2.463, 18.596], [-0.188, 3.778, 20.282], [5.147, 0.797, 24.422], [1.645, 8.859, 24.348], [1.578, 4.97, 20.613], [8.648, 7.745, 20.697], [3.389, 8.893, 22.395], [7.931, 0.107, 13.858], [4.108, 3.292, 15.685], [-0.028, 4.206, 15.47], [0.179, 2.218, 15.797], [3.32, 5.298, 18.971], [2.721, 10.018, 16.055], [5.469, 9.756, 13.859], [8.413, 7.842, 14.699], [8.303, 4.76, 13.45], [0.54, 8.191, 15.647], [-0.319, 2.277, 18.959], [7.257, 6.166, 14.959], [1.899, 9.392, 14.705], [10.369, 4.399, 13.4], [8.584, 5.892, 16.707], [5.99, 1.807, 14.496], [6.878, 7.643, 18.799], [0.139, 6.239, 16.242], [7.844, 3.885, 17.152], [0.035, -0.16, 18.456], [2.021, 5.538, 16.858], [3.547, 4.439, 17.114], [9.124, 9.493, 14.954], [1.58, -0.271, 20.448]]}, "run_times": ["melt and quench of 2 cells with the learned potential PET-MAD, 64 runs (168 atoms): 4,223 to 6,777 s each on 4 vCPUs (AMD EPYC).", "r²SCAN relaxation, 127 runs (168 atoms): 143 to 1,041 s each on 16 vCPUs (AMD EPYC, Intel Xeon).", "HSE06 single point, 4 runs (168 atoms): 606 to 761 s each on 16 vCPUs (AMD EPYC, Intel Xeon)."]}